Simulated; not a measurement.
{"material": "R-3c Ni₃C(10-14) on Pm-3m RuAl(100)", "family": "joints between two conductors", "design": {"substrate": "RuAl", "film": "Ni3C", "fit": 1}, "method": "One abrupt interface between two stoichiometric slabs in vacuum, at 0 K, with the film strained to the substrate. Indices are on the axes of each space group's standard setting. Each crystal was relaxed beforehand in r²SCAN+rVV10 in VASP. The learned potential PET-MAD ranked its faces and endings, and with D3 chose the arrangement, and but for magnetic metals and some other magnets set the film's thinning and inner displacements and each slab's far face, which DFT holds as they are. r²SCAN+rVV10 in our DFT code (PAW, 480 eV, dipole correction) relaxed up to 6 Å on each side of the interface, and the same atoms of each slab alone, for up to three pairs of endings. The values are those of the pair with the highest work of separation less the cost of its two cuts, which is the potential's less what the bare slabs gain in DFT.", "check_against_measurements": {"summary": "The works were compared with published values for 30 pairs. The 6 pairs of solid elements, whose values rest on estimated surface energies, were 0.27 J/m² off (root mean square), but the 24 of a metal on a carbide, nitride or boride, mostly measured as liquid drops and then raised by 28% (the median by which the solid metals' calculated surface energies exceed their liquids' measured surface tensions), were 1.3 J/m² too high on average, and their differences hardly beat predicting none (1.15 against 1.26 J/m²). The work functions of 41 faces, nearly all of elements, were 0.31 eV off, and 0.11 eV too low on average. Works between other compounds, and the distance, are unchecked. About a fifth of the library was added after this comparison: most of its magnets, ordered alloys and semimetals, every crystal of over 24 atoms, and those with Pr, Nd or a noble gas.", "properties": {"work of separation": {"bar": "missed, with an error in a change of 1.18 J/m², against a bar of 0.45 and 1.44 for predicting no change", "least_change_taken_as_resolved": "1.45 J/m²"}, "contact potential": {"bar": "missed, with an error in a change of 0.41 eV, against a bar of 0.30 and 0.82 for predicting no change", "least_change_taken_as_resolved": "0.45 eV"}}}, "warnings": ["Nothing tests how far the two crystals would react in time, or whether this interface could be grown. Other faces, endings or oxygen contents can give very different values."], "caution": "Some of these results are doubtful; see the notes after them.", "substrate": {"formula": "RuAl", "space_group": "Pm-3m", "lattice_lengths_A": [2.979, 2.979, 2.979], "face": "(100)", "cells_in_the_ending": 1, "outer_planes_before_relaxing": "Ru, Al at 1.5 Å, Ru at 3.0 Å", "on_the_relaxed_bare_face": "each element's outermost atom lies at a depth of 0.0 Å for Ru and 1.3 Å for Al", "bare_work_function_eV": 4.47}, "film": {"formula": "Ni3C", "space_group": "R-3c", "lattice_lengths_A": [4.548, 4.548, 12.779], "face": "(10-14)", "cells_in_the_ending": 1, "outer_planes_before_relaxing": "Ni₂, Ni₂C₂ at 0.8 Å, Ni₂ at 1.6 Å, Ni₂ at 2.5 Å", "on_the_relaxed_bare_face": "each element's outermost atom lies at a depth of 0.0 Å for Ni and 0.5 Å for C", "note": "The lattice lengths are the unstrained crystal's, and the bare levels the strained film's.", "bare_work_function_eV": 4.73}, "fit": "3 cells of Ni₃C(10-14) on 10 of RuAl(100), with [20-2-1] along [012], in 88.7 Å² and 200 atoms; the film is strained by −1.5% and −2.4% in the plane and +2.3% along its normal", "values": {"work_of_separation_J_per_m2": 4.85, "shortest_distance_across_A": 1.97, "contact_potential_eV": 0.26}, "standard_errors": {"work_of_separation_J_per_m2": 0.02, "contact_potential_eV": 0.37, "shortest_distance_across_A": 0.01}, "definitions": {"work_of_separation_J_per_m2": "The energy to part the interface into two relaxed slabs, with the film still strained.", "shortest_distance_across_A": "The shortest distance between an atom of the substrate and one of the film.", "contact_potential_eV": "The film's work function less the substrate's, on the bare faces that join.", "standard_errors": "Rough allowances for tied endings, a field in a slab, charge in r²SCAN's bands or a semimetal's gap on the k-mesh. They aren't statistical, and leave out the method's own error."}, "search": ["the learned potential PET-MAD, with D3's dispersion, relaxed 48 placings of 6 pairs of endings, and has a work of separation of 5.10 J/m² for this one", "RuAl ends, before relaxing and in one cell of its face, in Ru, Al at 1.5 Å, Ru at 3.0 Å", "Ni₃C ends, before relaxing and in one cell of its face, in Ni₂, Ni₂C₂ at 0.8 Å, Ni₂ at 1.6 Å, Ni₂ at 2.5 Å"], "other_endings": ["in the same DFT with Ni₃C ending in Ni₂C₂, Ni₂ at 0.8 Å, Ni₂ at 1.7 Å, Ni₂C₂ at 2.5 Å, which ranks 0.15 J/m² behind: contact potential +0.99 eV and work of separation 4.89 J/m², with a bare work function of 5.46 eV for Ni₃C and C–Ru nearest across (its joined cell's furthest atom, of C, moved 1.17 Å; less sure, for the start of a reaction or of mixing)", "in the same DFT with Ni₃C ending in Ni₂, Ni₂ at 0.9 Å, Ni₂C₂ at 1.7 Å, Ni₂ at 2.5 Å, which ranks 0.16 J/m² behind: contact potential −0.09 eV and work of separation 4.89 J/m², with a bare work function of 4.38 eV for Ni₃C and C–Ru nearest across (its joined cell's furthest atom, of Ni, moved 1.90 Å; less sure, for a rearranged joined cell)", "another pair of endings ties with the first, in this ranking or in the potential's alone, so its values could have come first"], "bonding": "shortest distance across 1.97 Å (C–Ru, the film's atom first); contacts within 1.17 times their covalent radii and 0.7 Å of both atoms' shortest: C–Ru 11.3 per nm² at 1.97–2.12 Å, Ni–Ru 30.4 per nm² at 2.33–2.69 Å, Ni–Al 3.4 per nm² at 2.55–2.83 Å", "structure": {"cell_A": [[2.979, 5.957, 0.0], [-11.915, 5.957, 0.0], [0.0, 0.0, 38.4]], "symbols": "Al Ru Al Ru Al Ru Al Ru Al Ru Al Ru Al Ru Al Ru Al Ru Al Ru Al Ru Al Ru Al Ru Al Ru Al Ru Al Ru Al Ru Al Ru Al Ru Al Ru Al Ru Al Ru Al Ru Al Ru Al Ru Al Ru Al Ru Al Ru Al Ru Al Ru Al Ru Al Ru Al Ru Al Ru Al Ru Al Ru Al Ru Al Ru Al Ru Al Ru Ni Ni Ni Ni C C Ni Ni Ni Ni Ni Ni C C Ni Ni Ni Ni Ni Ni C C Ni Ni Ni Ni Ni Ni C C Ni Ni Ni Ni Ni Ni C C Ni Ni Ni Ni Ni Ni C C Ni Ni Ni Ni Ni Ni C C Ni Ni Ni Ni Ni Ni C C Ni Ni Ni Ni Ni Ni C C Ni Ni Ni Ni Ni Ni C C Ni Ni Ni Ni Ni Ni C C Ni Ni Ni Ni Ni Ni C C Ni Ni Ni Ni Ni Ni C C Ni Ni Ni Ni Ni Ni C C Ni Ni Ni Ni Ni Ni C C Ni Ni", "substrate_atoms": 80, "positions_from_the_learned_potential_A": [[-7.45, 7.45, 7.67], [-8.94, 5.96, 8.93], [-7.45, 7.45, 10.49], [-8.94, 5.96, 11.94], [-7.44, 7.44, 13.43], [-8.92, 5.94, 14.93], [-7.55, 7.46, 16.47], [-9.09, 5.87, 18.05], [-7.45, 10.43, 7.67], [-8.94, 8.93, 8.93], [-7.45, 10.42, 10.49], [-8.94, 8.94, 11.94], [-7.43, 10.41, 13.42], [-8.94, 8.93, 14.9], [-7.44, 10.39, 16.34], [-9.23, 9.16, 17.91], [-4.47, 4.47, 7.67], [-2.98, 8.93, 8.93], [-4.47, 4.47, 10.49], [-2.98, 8.94, 11.94], [-4.48, 4.48, 13.44], [-2.98, 8.92, 14.95], [-4.5, 4.48, 16.33], [-5.96, 3.13, 17.94], [-4.47, 7.45, 7.67], [-5.96, 5.96, 8.93], [-4.47, 7.45, 10.49], [-5.96, 5.96, 11.94], [-4.47, 7.44, 13.43], [-5.97, 5.97, 14.95], [-4.43, 7.41, 16.44], [-5.97, 5.94, 17.95], [-7.45, 4.47, 7.67], [-5.96, 8.93, 8.93], [-7.45, 4.47, 10.49], [-5.96, 8.94, 11.94], [-7.44, 4.45, 13.44], [-5.96, 8.9, 14.95], [-7.47, 4.47, 16.37], [-5.96, 8.87, 17.92], [-1.49, 4.47, 7.67], [-2.98, 2.98, 8.93], [-1.49, 4.47, 10.49], [-2.98, 2.98, 11.94], [-1.5, 4.47, 13.41], [-2.99, 2.98, 14.91], [-1.43, 4.48, 16.23], [-2.92, 3.11, 17.86], [-1.49, 7.45, 7.67], [-2.98, 5.96, 8.93], [-1.49, 7.45, 10.49], [-2.98, 5.96, 11.94], [-1.52, 7.46, 13.41], [-2.98, 5.97, 14.94], [-1.49, 7.45, 16.44], [-2.85, 5.68, 17.99], [-10.42, 7.45, 7.67], [-8.94, 11.91, 8.93], [-10.42, 7.45, 10.49], [-8.94, 11.91, 11.94], [-10.4, 7.44, 13.4], [-11.89, 5.97, 14.88], [-10.38, 7.35, 16.32], [-8.82, 11.77, 18.03], [1.49, 4.47, 7.67], [0.0, 2.98, 8.93], [1.49, 4.47, 10.49], [0.0, 2.98, 11.94], [1.49, 4.48, 13.39], [0.01, 2.96, 14.85], [1.5, 4.58, 16.17], [0.17, 2.99, 17.61], [-1.49, 1.49, 7.67], [0.0, 5.96, 8.93], [-1.49, 1.49, 10.49], [0.0, 5.96, 11.94], [-1.49, 1.5, 13.4], [-0.01, 6.01, 14.86], [-1.49, 1.49, 16.34], [0.03, 5.84, 17.84], [-1.57, 7.82, 30.73], [-4.26, 5.43, 30.73], [-1.9, 5.38, 30.08], [-6.02, 3.71, 30.08], [-5.96, 5.54, 30.22], [-4.44, 8.5, 30.22], [-3.44, 7.24, 29.31], [-3.6, 3.6, 29.31], [-5.18, 5.52, 28.43], [-0.95, 7.13, 28.43], [-5.56, 3.1, 27.6], [-2.66, 5.38, 27.59], [-2.61, 7.22, 27.62], [-4.11, 4.25, 27.61], [-3.09, 2.95, 26.76], [-4.27, 7.26, 26.76], [-1.81, 7.22, 25.92], [-4.59, 4.88, 25.92], [-2.23, 4.8, 25.08], [-3.3, 9.05, 25.08], [-6.24, 4.94, 25.08], [-4.75, 7.92, 25.08], [-3.72, 6.6, 24.31], [-3.9, 3.04, 24.19], [-5.43, 4.99, 23.37], [-1.24, 6.59, 23.39], [-2.86, 8.47, 22.78], [-2.94, 4.74, 22.65], [-2.92, 6.61, 22.63], [-4.48, 3.72, 22.4], [-3.58, 2.39, 21.54], [-4.55, 6.91, 21.87], [-2.32, 6.39, 20.91], [-4.53, 4.74, 20.79], [-2.42, 4.15, 20.1], [-3.01, 8.86, 20.47], [-2.74, 2.3, 19.79], [-1.3, 5.57, 19.35], [-4.2, 7.23, 19.37], [-1.44, 7.57, 19.11], [-5.54, 9.81, 30.73], [-8.23, 7.42, 30.73], [-5.87, 7.36, 30.08], [-9.99, 5.7, 30.08], [-9.93, 7.53, 30.22], [-8.41, 10.49, 30.22], [-7.41, 9.22, 29.31], [-7.57, 5.58, 29.31], [-9.15, 7.51, 28.43], [-4.92, 9.12, 28.43], [-9.53, 5.09, 27.6], [-6.63, 7.36, 27.59], [-6.59, 9.2, 27.62], [-8.08, 6.23, 27.61], [-7.06, 4.94, 26.76], [-8.24, 9.25, 26.76], [-5.79, 9.21, 25.92], [-8.56, 6.87, 25.92], [-6.2, 6.78, 25.08], [-7.27, 11.04, 25.08], [-10.22, 6.92, 25.08], [-8.72, 9.9, 25.08], [-7.71, 8.63, 24.2], [-7.91, 5.02, 24.26], [-9.46, 6.91, 23.36], [-5.3, 8.61, 23.44], [-6.93, 10.45, 22.46], [-6.98, 6.78, 22.64], [-6.89, 8.62, 22.47], [-8.43, 5.62, 22.53], [-7.35, 4.31, 21.89], [-8.54, 8.57, 21.63], [-5.93, 8.64, 20.83], [-8.97, 6.09, 20.78], [-6.38, 6.1, 20.46], [-7.54, 10.27, 19.77], [-5.84, 4.49, 19.43], [-6.01, 7.49, 19.3], [-7.86, 7.68, 19.34], [-7.7, 4.37, 19.45], [2.4, 5.83, 30.73], [-0.29, 3.45, 30.73], [-9.84, 9.35, 30.08], [-2.05, 1.73, 30.08], [-1.99, 3.55, 30.22], [-0.47, 6.52, 30.22], [0.53, 5.25, 29.31], [0.37, 1.61, 29.31], [-1.21, 3.54, 28.43], [-8.9, 11.11, 28.43], [-1.58, 1.12, 27.6], [1.31, 3.39, 27.59], [1.36, 5.23, 27.62], [-0.14, 2.26, 27.61], [-11.03, 6.92, 26.76], [-0.29, 5.28, 26.76], [2.16, 5.23, 25.92], [-0.62, 2.9, 25.92], [-10.17, 8.77, 25.08], [0.67, 7.07, 25.08], [-2.27, 2.95, 25.08], [-0.78, 5.93, 25.08], [0.28, 4.64, 24.24], [0.06, 0.98, 24.24], [-1.41, 2.88, 23.44], [-9.21, 10.52, 23.35], [1.11, 6.43, 22.59], [1.04, 2.74, 22.45], [1.08, 4.59, 22.47], [-0.37, 1.55, 22.53], [-11.4, 6.3, 21.4], [-0.64, 4.66, 21.9], [1.95, 4.52, 20.77], [-1.11, 2.35, 21.06], [-10.55, 8.01, 19.83], [0.23, 6.36, 20.35], [-10.47, 6.16, 19.5], [-9.01, 9.11, 19.89], [-0.12, 4.06, 19.67], [-1.23, 1.57, 18.9]], "relaxed_positions_A": [[-7.45, 7.45, 7.67], [-8.94, 5.96, 8.93], [-7.45, 7.45, 10.49], [-8.94, 5.96, 11.94], [-7.44, 7.44, 13.43], [-8.92, 5.94, 14.93], [-7.58, 7.45, 16.52], [-9.09, 5.83, 18.08], [-7.45, 10.43, 7.67], [-8.94, 8.93, 8.93], [-7.45, 10.42, 10.49], [-8.94, 8.94, 11.94], [-7.42, 10.4, 13.44], [-8.93, 8.92, 14.91], [-7.44, 10.39, 16.33], [-9.24, 9.21, 17.93], [-4.47, 4.47, 7.67], [-2.98, 8.93, 8.93], [-4.47, 4.47, 10.49], [-2.98, 8.94, 11.94], [-4.48, 4.49, 13.45], [-2.98, 8.92, 14.95], [-4.49, 4.49, 16.32], [-5.94, 3.12, 17.96], [-4.47, 7.45, 7.67], [-5.96, 5.96, 8.93], [-4.47, 7.45, 10.49], [-5.96, 5.96, 11.94], [-4.47, 7.44, 13.44], [-5.98, 6.0, 14.97], [-4.42, 7.42, 16.48], [-5.96, 5.94, 17.97], [-7.45, 4.47, 7.67], [-5.96, 8.93, 8.93], [-7.45, 4.47, 10.49], [-5.96, 8.94, 11.94], [-7.44, 4.45, 13.45], [-5.96, 8.88, 14.97], [-7.46, 4.48, 16.38], [-5.98, 8.91, 17.93], [-1.49, 4.47, 7.67], [-2.98, 2.98, 8.93], [-1.49, 4.47, 10.49], [-2.98, 2.98, 11.94], [-1.5, 4.47, 13.42], [-2.99, 2.97, 14.91], [-1.45, 4.47, 16.24], [-2.95, 3.11, 17.88], [-1.49, 7.45, 7.67], [-2.98, 5.96, 8.93], [-1.49, 7.45, 10.49], [-2.98, 5.96, 11.94], [-1.52, 7.46, 13.41], [-2.97, 5.98, 14.95], [-1.48, 7.45, 16.47], [-2.85, 5.72, 18.01], [-10.42, 7.45, 7.67], [-8.94, 11.91, 8.93], [-10.42, 7.45, 10.49], [-8.94, 11.91, 11.94], [-10.4, 7.44, 13.4], [-11.88, 5.98, 14.88], [-10.38, 7.34, 16.34], [-8.82, 11.76, 18.01], [1.49, 4.47, 7.67], [0.0, 2.98, 8.93], [1.49, 4.47, 10.49], [0.0, 2.98, 11.94], [1.49, 4.48, 13.4], [0.02, 2.96, 14.88], [1.5, 4.6, 16.14], [0.22, 3.04, 17.64], [-1.49, 1.49, 7.67], [0.0, 5.96, 8.93], [-1.49, 1.49, 10.49], [0.0, 5.96, 11.94], [-1.49, 1.5, 13.4], [-0.02, 6.02, 14.88], [-1.48, 1.51, 16.38], [0.05, 5.82, 17.85], [-1.58, 7.79, 30.76], [-4.27, 5.41, 30.77], [-1.91, 5.35, 30.11], [-6.03, 3.69, 30.11], [-5.97, 5.51, 30.25], [-4.46, 8.48, 30.25], [-3.45, 7.21, 29.35], [-3.61, 3.57, 29.34], [-5.19, 5.5, 28.46], [-0.96, 7.11, 28.46], [-5.57, 3.08, 27.63], [-2.67, 5.35, 27.63], [-2.63, 7.19, 27.65], [-4.12, 4.22, 27.65], [-3.1, 2.93, 26.8], [-4.28, 7.24, 26.8], [-1.83, 7.2, 25.96], [-4.61, 4.86, 25.96], [-2.24, 4.77, 25.11], [-3.31, 9.03, 25.11], [-6.26, 4.91, 25.11], [-4.76, 7.89, 25.11], [-3.72, 6.58, 24.35], [-3.9, 3.02, 24.22], [-5.41, 4.96, 23.42], [-1.26, 6.58, 23.42], [-2.87, 8.45, 22.82], [-2.95, 4.71, 22.69], [-2.95, 6.58, 22.66], [-4.51, 3.7, 22.4], [-3.56, 2.36, 21.59], [-4.56, 6.91, 21.9], [-2.35, 6.37, 20.93], [-4.52, 4.77, 20.81], [-2.43, 4.12, 20.13], [-2.96, 8.86, 20.5], [-2.73, 2.28, 19.81], [-1.31, 5.58, 19.37], [-4.21, 7.28, 19.39], [-1.44, 7.56, 19.15], [-5.55, 9.78, 30.76], [-8.24, 7.39, 30.77], [-5.88, 7.34, 30.11], [-10.0, 5.67, 30.11], [-9.94, 7.5, 30.25], [-8.43, 10.47, 30.25], [-7.42, 9.2, 29.35], [-7.58, 5.56, 29.34], [-9.16, 7.48, 28.46], [-4.94, 9.09, 28.46], [-9.54, 5.06, 27.63], [-6.65, 7.34, 27.63], [-6.6, 9.18, 27.65], [-8.1, 6.21, 27.65], [-7.07, 4.91, 26.8], [-8.25, 9.23, 26.8], [-5.8, 9.18, 25.96], [-8.58, 6.84, 25.96], [-6.21, 6.76, 25.11], [-7.28, 11.01, 25.11], [-10.23, 6.9, 25.11], [-8.73, 9.88, 25.11], [-7.72, 8.61, 24.23], [-7.93, 5.01, 24.3], [-9.48, 6.89, 23.38], [-5.3, 8.62, 23.47], [-6.93, 10.44, 22.5], [-6.98, 6.77, 22.68], [-6.89, 8.6, 22.51], [-8.43, 5.61, 22.55], [-7.32, 4.32, 21.92], [-8.54, 8.55, 21.67], [-5.94, 8.66, 20.86], [-8.96, 6.05, 20.79], [-6.4, 6.11, 20.48], [-7.56, 10.26, 19.82], [-5.82, 4.5, 19.45], [-6.01, 7.52, 19.32], [-7.86, 7.67, 19.33], [-7.67, 4.35, 19.48], [2.39, 5.81, 30.76], [-0.3, 3.42, 30.77], [-9.85, 9.32, 30.11], [-2.06, 1.7, 30.11], [-2.0, 3.53, 30.25], [-0.48, 6.49, 30.25], [0.52, 5.23, 29.35], [0.36, 1.58, 29.34], [-1.22, 3.51, 28.46], [-8.91, 11.08, 28.46], [-1.6, 1.09, 27.63], [1.3, 3.37, 27.63], [1.35, 5.21, 27.65], [-0.15, 2.24, 27.65], [-11.04, 6.9, 26.8], [-0.31, 5.25, 26.8], [2.14, 5.21, 25.96], [-0.63, 2.87, 25.96], [-10.19, 8.74, 25.11], [0.66, 7.04, 25.11], [-2.28, 2.93, 25.11], [-0.79, 5.91, 25.11], [0.27, 4.62, 24.28], [0.04, 0.96, 24.28], [-1.42, 2.87, 23.47], [-9.21, 10.5, 23.38], [1.1, 6.42, 22.63], [1.03, 2.72, 22.5], [1.07, 4.57, 22.52], [-0.37, 1.52, 22.57], [-11.4, 6.29, 21.44], [-0.65, 4.66, 21.93], [1.93, 4.49, 20.8], [-1.1, 2.33, 21.1], [-10.57, 7.99, 19.84], [0.24, 6.34, 20.37], [-10.48, 6.15, 19.51], [-9.01, 9.07, 19.93], [-0.14, 4.06, 19.7], [-1.21, 1.6, 18.91]], "largest_force_eV_per_A": 0.034}, "notes_on_the_results": {"warnings": ["The joined cell has rearranged, moving an atom of Ni in Ni₃C by 1.5 Å, and another search could end elsewhere.", "The crystals have begun to react or mix, and the values include that. These atoms have lost at least half of their shortest bonds to their own crystal, and are bonded to the other: 1 Ni of Ni₃C (from C to Ru)."]}, "run_times": ["structure search with the learned potential PET-MAD and D3 (200 atoms): 492 s on 16 vCPUs (Intel Xeon).", "r²SCAN+rVV10 relaxation of a slab in our DFT code, 7 runs (80 to 200 atoms): 139 to 1,194 s each on 16 vCPUs (AMD EPYC).", "r²SCAN+rVV10 single point of a slab in our DFT code, 3 runs (200 atoms): 334 to 657 s each on 60 vCPUs (AMD EPYC, Intel Xeon).", "r²SCAN+rVV10 single point of a slab in our DFT code, 4 runs (80 to 120 atoms): 146 to 351 s each on 16 vCPUs (AMD EPYC, Intel Xeon)."]}